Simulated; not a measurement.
{"property": "formation energy and charge levels of a defect in a 2D semiconductor or insulator", "host": "monolayer SnS (puckered)", "formula": "SnS", "defect": "the atoms of CH on a site of S", "symbol": "CH_S", "series": ["Groups on a site of S, in monolayer SnS, with what is put in changing", "Monolayers with CH on the site of an anion, with the host changing"], "method": "Plane-wave PAW DFT in our DFT code, on a free-standing monolayer that repeats only in its plane, with no symmetry and no vibrations. r²SCAN+rVV10 made 92 rough relaxations in a cell of 48 sites at one k-point, from different sites, remade bonds, random moves and net spins, and from the lowest neutral shapes among 120 relaxations in a learned potential. The search had no starts from the learned potential PET-MAD. In 3,051 other cases its starts gave a neutral form over 0.1 eV (4% of a typical gap) below the other first starts' in 1.0%, and such a form of another defect in 2.4%. That test covered only neutral states. r²SCAN+rVV10 relaxed the lowest few at each charge in the main cell of 100 sites at Γ, and HSE06, which has no dispersion here, relaxed the lowest few of those, and each charge's shape at the next. r²SCAN+rVV10 also tried HSE06's lowest. rev-vdW-DF2 relaxed only r²SCAN+rVV10's lowest, or failing that HSE06's. Each of these three functionals has its own lattice, which is held. Forces were brought under 0.025 eV/Å. The charges from −2 to +2 were tried. The screened hybrid is a single point on HSE06's structure. It is r²SCAN with a share of exact exchange that follows the sheet's calculated screening, from 10% at short range to 100% at long range. Spin–orbit coupling is only in the values that name it, which are single points with any moment along the normal. Each listed charge's lowest state in the main cell was tested by our DFT code's search for lower electronic states. A charged cell is corrected to a lone defect by our own form of the dielectric-slab correction (after Komsa and others, Phys. Rev. X 4, 031044), with r²SCAN+rVV10's static polarisabilities and the far atoms' potentials. The large cell has 196 sites.", "lab_check_and_known_error": "This kind missed its lab check for levels, sites and ionisation energies, and passed it for the type of doping. The levels were measured by tunnelling in Mo and W dichalcogenides on substrates, while these sheets are free, and are themselves uncertain by 0.1 to 0.35 eV. With spin–orbit shifts added, HSE06's one-electron levels missed 21 measured depths by 0.30 eV on average (14% of the gap, against a mark of 10%), mostly by being shallower, and ordered 87% of clearly different pairs rightly. Its charge transition levels missed 12 by 0.29 eV (15%), the screened hybrid's by 0.27 (14%), and both ordered only 55% rightly. HSE06 had the measured type of doping in 24 of 26 cases, and the site, shape or spin in 10 of 14, some of them measured on thicker crystals, and two hosts' ionisation energies missed by 3% on average. Before doubtful measurements were set aside those were 25 of 29, 10 of 15 and, for three hosts, 6%. No formation energy was checked against a measurement. In r²SCAN+rVV10, and mostly in Mo and W dichalcogenides, a cell about twice as large moved formation energies and levels by 0.02 eV on average (under 1% of the mean energy or gap), though a shallow carrier's can move by 0.2. In that functional VASP repeated 49 formation energies to 0.02 eV on average (0.7% of their mean size), and 99 levels to under 0.01 eV (0.3% of the gap). In 59 cases from across this kind, a search with three times the starts found an HSE06 state that was over 0.1 eV lower (4% of a typical gap) at 10 of 195 charges, by up to 0.85 eV, though at none in a Mo or W dichalcogenide.", "definitions": "A defect counts as named while its guests stay near their sites and no other atom leaves its own by most of a bond. Other defects of the same atoms, such as swaps, weren't searched in full. Charge transition levels are thermodynamic, between the lowest shapes and spins found at each charge, and include the weakly screened energy of charging a sheet in vacuum. Of the band gaps, only the screened hybrid's and G₀W₀'s have that energy too, so a level just beyond another method's edge (a negative depth) can be inside a free sheet's gap. The screened hybrid's depths can be a few tenths of an eV too large, as its gap is mostly wider than G₀W₀'s and lacks spin–orbit coupling. A substrate or a dielectric would narrow the gap, and make donors and acceptors shallower. A carrier spreads over the cell if its mean weight on the outer half of the atoms is over 60% of that on all. A charge that is only such a carrier isn't counted, and a method that doesn't hold a charge has no value for its levels. A defect that is positive at mid-gap acts as a donor, and one that is negative as an acceptor, while a neutral one may still be a deep trap. There two charges are given where a level lies within 0.1 eV, and a neutral defect's spread carrier counts as given up. The screening length is 2π times the in-plane polarisability. One-electron levels are Kohn–Sham eigenvalues above that method's valence band, aligned by the far atoms with no charge correction. They're among the ten bands on either side of the last filled one, less those that spread over the cell. Without spin or spin–orbit coupling each holds two electrons. HSE06's solid reservoirs have r²SCAN+rVV10's cells, which are scaled to its own minimum unless they hold layers, chains or molecules. In a limit that is rich in one of the host's elements, the monolayer sets the other's, and no further compound is considered. A method in which the monolayer is unstable against its elements has no such limits. Heights count from the bent sheet, and nearest atoms are in Å from the defect's middle, with z along the normal. Moments are Hirshfeld's. A small v is a vacancy.", "notes": ["CH_S(+2) fits the model of its charge poorly, so its correction is less sure.", "At the charge -2, r²SCAN+rVV10 didn't hold a further electron at the defect.", "In the screened hybrid the charge +2 isn't listed as stable, since it's the lowest only at Fermi levels where the perfect sheet itself traps carriers, or within 0.05 eV of those."], "host_values": {"lattice_constants_Å": {"HSE06": [3.965, 4.439], "r²SCAN+rVV10": [3.959, 4.353], "rev-vdW-DF2": [4.053, 4.243]}, "bonds_in_HSE06_Å": {"Sn–S": [2.57, 2.66]}, "band_gap_eV": {"HSE06": 2.23, "screened hybrid": 3.08, "r²SCAN+rVV10": 1.87, "rev-vdW-DF2": 1.51, "r²SCAN+rVV10 with spin–orbit coupling": 1.79, "G₀W₀ from r²SCAN, on HSE06's structure": 3.07}, "valence_band_from_the_vacuum_eV": {"HSE06": -5.21, "screened hybrid": -5.67, "r²SCAN+rVV10": -4.95, "rev-vdW-DF2": -4.79, "r²SCAN+rVV10 with spin–orbit coupling": -4.96}, "static_screening_length_in_r²SCAN+rVV10_Å": 79.6, "carriers_trapped_by_the_perfect_sheet": {"about": "In the same cells and methods, the sheet with no defect was searched for a pair of holes or of electrons that traps itself, from joined atoms and broken bonds, and in HSE06 for a single carrier, from a few distortions. A positive depth means that they are lower trapped than in the band, and a negative one that the state is metastable. No barrier to trapping was calculated, and none of this was checked against a measurement.", "states": [{"carriers": "an electron", "structure_in_HSE06": "Of the host's atoms, these have drawn together: S–Sn from 3.37 to 2.67 Å. Of the host's atoms, these have drawn apart: S–Sn from 2.66 to 3.12 Å, S–Sn from 2.66 to 3.15 Å and S–Sn from 2.66 to 3.26 Å. The sheet bends by 0.3 Å across the cell. The largest moment is 0.31 μB, on Sn.", "transition": "(0/-1)", "below_the_conduction_band_eV": {"HSE06": -0.44, "screened hybrid": -0.01}}, {"carriers": "two electrons", "structure_in_HSE06": "Of the host's atoms, these have drawn together: S–Sn from 3.37 to 2.61 Å, S–Sn from 3.37 to 2.69 Å, S–Sn from 3.37 to 2.75 Å and Sn–Sn from 4.16 to 3.01 Å. Of the host's atoms, these have drawn apart: S–Sn from 2.66 to 3.18 Å, S–Sn from 2.66 to 3.24 Å and S–Sn from 2.66 to 3.52 Å. The sheet bends by 0.4 Å across the cell.", "transition": "(0/-2)", "below_the_conduction_band_eV": {"HSE06": -0.16, "screened hybrid": 0.28, "r²SCAN+rVV10": -0.3}}, {"carriers": "a hole", "structure_in_HSE06": "No bond is made or broken. The sheet bends by 0.2 Å across the cell. The largest moment is 0.32 μB, on Sn.", "transition": "(+1/0)", "above_the_valence_band_eV": {"HSE06": -0.15, "screened hybrid": 0.23}}, {"carriers": "two holes", "structure_in_HSE06": "Of the host's atoms, these have drawn together: S–Sn from 3.37 to 2.60 Å (×2). Of the host's atoms, these have drawn apart: S–Sn from 2.66 to 3.47 Å (×2). The sheet bends by 0.5 Å across the cell.", "transition": "(+2/0)", "above_the_valence_band_eV": {"HSE06": -0.08, "screened hybrid": 0.26, "r²SCAN+rVV10": -0.36}}]}, "formation_energy_eV_per_formula_unit": {"HSE06": -0.82, "r²SCAN+rVV10": -0.77, "rev-vdW-DF2": -0.83}}, "formation_energy_when_neutral_eV": {"from graphite, H₂ gas and α-S": {"HSE06": 3.53, "r²SCAN+rVV10": 3.42, "rev-vdW-DF2": 3.49, "r²SCAN+rVV10 in the large cell": 3.43}, "on the two limits": "They are lower bounds, since a guest's own compounds with the host's elements may form first, which can raise them by several eV.", "Sn-rich, with C from graphite and H from H₂ gas": {"HSE06": 2.71, "r²SCAN+rVV10": 2.65, "rev-vdW-DF2": 2.66}, "S-rich, with C from graphite and H from H₂ gas": {"HSE06": 3.53, "r²SCAN+rVV10": 3.42, "rev-vdW-DF2": 3.49}}, "charge_with_the_Fermi_level_at_mid_gap": {"HSE06": "-1", "screened hybrid": "-1", "r²SCAN+rVV10": "-1", "rev-vdW-DF2": "-1"}, "charges_stable_within_the_gap": {"HSE06": [1, 0, -1], "screened hybrid": [1, 0, -1]}, "charge_transition_levels": [{"transition": "(+2/+1)", "from_the_vacuum_eV": {"HSE06": -5.44, "screened hybrid": -5.49, "r²SCAN+rVV10": -5.42, "rev-vdW-DF2": -5.29, "r²SCAN+rVV10 with spin–orbit coupling": -5.43, "r²SCAN+rVV10 in the large cell": -5.36}, "above_the_valence_band_eV": {"HSE06": -0.22, "screened hybrid": 0.18, "r²SCAN+rVV10": -0.46, "rev-vdW-DF2": -0.5, "r²SCAN+rVV10 with spin–orbit coupling": -0.47, "r²SCAN+rVV10 in the large cell": -0.41}, "below_the_conduction_band_eV": {"HSE06": 2.46, "screened hybrid": 2.9, "r²SCAN+rVV10": 2.33, "rev-vdW-DF2": 2.01, "r²SCAN+rVV10 with spin–orbit coupling": 2.26, "r²SCAN+rVV10 in the large cell": 2.27}, "notes_on_the_results": {"caution": ["In HSE06 and the screened hybrid the perfect sheet's own level for trapped holes is deeper than this one or within 0.2 eV of it, so in this step the defect holds them little better, if at all."]}}, {"transition": "(+1/0)", "from_the_vacuum_eV": {"HSE06": -4.36, "screened hybrid": -4.54, "r²SCAN+rVV10": -4.55, "rev-vdW-DF2": -4.34, "r²SCAN+rVV10 with spin–orbit coupling": -4.56, "r²SCAN+rVV10 in the large cell": -4.53}, "above_the_valence_band_eV": {"HSE06": 0.85, "screened hybrid": 1.14, "r²SCAN+rVV10": 0.41, "rev-vdW-DF2": 0.45, "r²SCAN+rVV10 with spin–orbit coupling": 0.4, "r²SCAN+rVV10 in the large cell": 0.43}, "below_the_conduction_band_eV": {"HSE06": 1.38, "screened hybrid": 1.95, "r²SCAN+rVV10": 1.46, "rev-vdW-DF2": 1.06, "r²SCAN+rVV10 with spin–orbit coupling": 1.38, "r²SCAN+rVV10 in the large cell": 1.44}}, {"transition": "(0/-1)", "from_the_vacuum_eV": {"HSE06": -4.28, "screened hybrid": -4.33, "r²SCAN+rVV10": -4.25, "rev-vdW-DF2": -4.23, "r²SCAN+rVV10 with spin–orbit coupling": -4.26, "r²SCAN+rVV10 in the large cell": -4.26}, "above_the_valence_band_eV": {"HSE06": 0.93, "screened hybrid": 1.34, "r²SCAN+rVV10": 0.71, "rev-vdW-DF2": 0.56, "r²SCAN+rVV10 with spin–orbit coupling": 0.7, "r²SCAN+rVV10 in the large cell": 0.7}, "below_the_conduction_band_eV": {"HSE06": 1.3, "screened hybrid": 1.74, "r²SCAN+rVV10": 1.16, "rev-vdW-DF2": 0.94, "r²SCAN+rVV10 with spin–orbit coupling": 1.08, "r²SCAN+rVV10 in the large cell": 1.17}}], "agreement_of_the_methods": "HSE06, r²SCAN+rVV10 and rev-vdW-DF2 agree on the sign of the formation energy from the elements, and span 0.11 eV, or 3% of the largest. HSE06, screened hybrid, r²SCAN+rVV10 and rev-vdW-DF2 agree on its charge at mid-gap. From the vacuum, the 4 functionals' (+2/+1) levels span 0.20 eV, or 9% of HSE06's gap. From the vacuum, the 4 functionals' (+1/0) levels span 0.21 eV, or 9% of HSE06's gap. From the vacuum, the 4 functionals' (0/-1) levels span 0.10 eV, or 4% of HSE06's gap.", "states": [{"charge": 2, "method": "HSE06", "net_spin_μB": 1, "structure": "One C lies 1.15 Å inwards and 1.04 Å sideways from a site of S, with 1 H at 1.10 Å, 1 S at 1.75 Å and 2 Sn at 2.27 and 2.31 Å. From it, that site's other neighbours are 1 Sn at 4.30 Å. One H lies 0.38 Å inwards and 1.04 Å sideways from a site of S, with 1 C at 1.10 Å. Of the host's atoms, these have drawn together: S–Sn from 3.37 to 2.62 Å, S–Sn from 3.37 to 2.66 Å and S–Sn from 3.37 to 2.79 Å. Of the host's atoms, these have drawn apart: S–Sn from 2.66 to 3.25 Å, S–Sn from 2.66 to 3.28 Å and S–Sn from 2.66 to 3.40 Å. The sheet bends by 0.2 Å across the cell.", "largest_moments_μB": ["Sn 0.27", "C 0.24", "S 0.19", "Sn 0.07"], "Bader_charges_e": ["C -0.73", "H +0.00"], "one_electron_levels_in_the_gap_eV": {"HSE06": ["0.85: down, empty, 43% on Sn, 34% on S, 20% on C"], "r²SCAN+rVV10 with spin–orbit coupling": ["0.39: empty"]}, "charge_correction_eV": 1.99, "nearest_atoms": ["C 0.34 0.18 -0.15", "H -0.34 -0.18 0.64", "S 1.50 -1.05 -0.57", "Sn 1.21 2.11 0.78", "Sn -0.85 0.66 -2.02", "Sn -2.48 -1.74 1.38", "Sn -2.65 2.83 1.45", "Sn 1.60 -2.12 1.82", "S -2.57 -1.16 -1.15", "S -2.12 2.75 -1.06", "S -0.48 -3.54 1.14", "S 1.61 3.13 -1.48", "S 3.54 1.04 1.05", "Sn 3.71 0.53 -1.45"], "next_states_found": [{"higher_by_eV": {"HSE06": 0.07}, "net_spin_μB": 1, "structure": "One C lies 0.21 Å inwards and 0.69 Å sideways from a site of S, with 1 H at 1.10 Å and 3 Sn at 2.14, 2.20 and 2.37 Å. One H lies 0.60 Å outwards and 0.28 Å sideways from a site of S, with 1 C at 1.10 Å. Around a taken site of S, Sn–Sn has closed from 4.16 to 3.53 Å. Of the host's atoms, these have drawn together: S–Sn from 3.37 to 2.48 Å and S–Sn from 3.37 to 2.74 Å. Of the host's atoms, these have drawn apart: S–Sn from 2.66 to 3.98 Å. The sheet bends by 0.6 Å across the cell."}, {"higher_by_eV": {"HSE06": 0.13}, "net_spin_μB": 1, "structure": "One C lies 1.04 Å sideways from a site of S, with 1 H at 1.10 Å and 3 Sn at 2.14, 2.22 and 2.27 Å. From it, that site's other neighbours are 1 Sn at 4.12 Å. One H lies 0.82 Å outwards and 0.76 Å sideways from a site of S, with 1 C at 1.10 Å. Around a taken site of S, Sn–Sn has closed from 4.16 to 3.61 Å. Of the host's atoms, these have drawn together: S–Sn from 3.37 to 2.67 Å (×2) and S–Sn from 3.37 to 2.79 Å. Of the host's atoms, these have drawn apart: S–Sn from 2.66 to 3.18 Å and S–Sn from 2.66 to 3.47 Å. The sheet bends by 0.3 Å across the cell."}]}, {"charge": 1, "method": "HSE06", "net_spin_μB": 0, "structure": "One C lies 1.16 Å inwards and 1.06 Å sideways from a site of S, with 1 H at 1.10 Å, 1 S at 1.82 Å and 2 Sn at 2.23 and 2.25 Å. From it, that site's other neighbours are 1 Sn at 4.29 Å. One H lies 0.45 Å inwards and 1.12 Å sideways from a site of S, with 1 C at 1.10 Å. Of the host's atoms, these have drawn together: S–Sn from 3.37 to 2.70 Å and S–Sn from 3.37 to 2.71 Å. Of the host's atoms, these have drawn apart: S–Sn from 2.66 to 3.17 Å and S–Sn from 2.66 to 3.30 Å.", "Bader_charges_e": ["C -0.82", "H -0.03"], "one_electron_levels_in_the_gap_eV": {"HSE06": ["0.13: filled, 44% on Sn, 37% on S, 17% on C"], "r²SCAN+rVV10 with spin–orbit coupling": ["0.11 (×2): filled"]}, "charge_correction_eV": 0.46, "nearest_atoms": ["C 0.51 -0.06 -0.13", "H -0.18 -0.53 0.57", "S 1.60 -1.38 -0.75", "Sn 1.30 1.73 0.98", "Sn -0.68 0.35 -1.97", "Sn -2.34 -2.01 1.34", "Sn 1.76 -2.29 1.65", "Sn -2.48 2.60 1.42", "S -2.46 -1.48 -1.18", "S -0.34 -3.79 1.08", "S -2.04 2.51 -1.08", "S 1.73 2.83 -1.35", "S 3.66 0.64 1.07", "Sn 3.72 0.14 -1.43"], "next_states_found": [{"higher_by_eV": {"HSE06": 0.04}, "net_spin_μB": 0, "structure": "One S lies 0.66 Å inwards and 1.14 Å sideways from a site of S, with 1 C at 1.83 Å and 2 Sn at 2.58 and 2.73 Å. From it, that site's other neighbours are 1 Sn at 4.08 Å. One C lies 0.82 Å inwards and 0.33 Å sideways from a site of S, with 1 H at 1.10 Å, 1 S at 1.83 Å and 2 Sn at 2.23 and 2.26 Å. From it, that site's other neighbours are 1 Sn at 3.36 Å. One H lies 0.05 Å inwards and 0.45 Å sideways from a site of S, with 1 C at 1.10 Å. Those two sites are 3.66 Å apart. Of the host's atoms, these have drawn together: S–Sn from 3.37 to 2.59 Å, S–Sn from 3.37 to 2.63 Å, S–Sn from 3.37 to 2.69 Å and S–Sn from 3.37 to 2.75 Å. Of the host's atoms, these have drawn apart: S–Sn from 2.66 to 3.19 Å, S–Sn from 2.66 to 3.32 Å and S–Sn from 2.66 to 3.46 Å (×2). The sheet bends by 0.2 Å across the cell."}, {"higher_by_eV": {"HSE06": 0.18}, "net_spin_μB": 0, "structure": "One C lies 0.21 Å inwards and 0.62 Å sideways from a site of S, with 1 H at 1.10 Å and 3 Sn at 2.12, 2.28 and 2.31 Å. One H lies 0.59 Å outwards and 0.40 Å sideways from a site of S, with 1 C at 1.10 Å. Around a taken site of S, Sn–Sn has closed from 4.16 to 3.43 Å. Of the host's atoms, these have drawn together: S–Sn from 3.37 to 2.50 Å and S–Sn from 3.37 to 2.75 Å. Of the host's atoms, these have drawn apart: S–Sn from 2.66 to 4.02 Å. The sheet bends by 0.5 Å across the cell."}]}, {"charge": 0, "method": "HSE06", "net_spin_μB": 1, "structure": "One C lies 0.22 Å inwards and 0.38 Å sideways from a site of S, with 1 H at 1.10 Å and 3 Sn at 2.18, 2.25 and 2.27 Å. One H lies 0.55 Å outwards and 0.39 Å sideways from a site of S, with 1 C at 1.10 Å. Around a taken site of S, Sn–Sn has closed from 4.16 to 3.55 Å. The sheet bends by 0.2 Å across the cell.", "largest_moments_μB": ["Sn 0.36", "C 0.20", "S 0.09", "Sn 0.09", "S 0.06"], "Bader_charges_e": ["C -1.14", "H -0.01"], "one_electron_levels_in_the_gap_eV": {"HSE06": ["0.21: up, filled, 44% on Sn, 41% on S, 13% on C", "0.09: down, filled, 49% on Sn, 38% on S, 11% on C", "1.17: down, empty, 51% on Sn, 30% on S, 16% on C"], "r²SCAN+rVV10 with spin–orbit coupling": ["0.05: filled", "0.17: filled", "0.66: empty"]}, "nearest_atoms": ["C 0.02 0.38 0.75", "H -0.02 -0.38 1.54", "Sn -1.76 1.60 0.97", "Sn 0.03 -0.37 -1.37", "Sn 1.79 1.69 1.29", "Sn -1.96 -2.75 1.42", "Sn 1.99 -2.75 1.48", "S 2.02 2.29 -1.24", "S -1.96 2.28 -1.41", "S 1.94 -2.25 -1.02", "S -1.94 -2.22 -1.08", "S -3.86 0.08 0.98", "S 3.90 -0.03 1.00"], "next_states_found": [{"higher_by_eV": {"HSE06": 0.02}, "net_spin_μB": 1, "structure": "One C lies 0.26 Å inwards and 0.75 Å sideways from a site of S, with 1 H at 1.10 Å and 3 Sn at 2.16 and 2.25 (×2) Å. From it, that site's other neighbours are 1 Sn at 3.72 Å. One H lies 0.43 Å outwards and 0.46 Å sideways from a site of S, with 1 C at 1.10 Å. Of the host's atoms, these have drawn together: S–Sn from 3.37 to 2.61 Å, S–Sn from 3.37 to 2.66 Å (×3), S–Sn from 3.37 to 2.67 Å (×3), S–Sn from 3.37 to 2.68 Å and S–Sn from 3.37 to 2.70 Å. Of the host's atoms, these have drawn apart: S–Sn from 2.66 to 3.30 Å, S–Sn from 2.66 to 3.32 Å, S–Sn from 2.66 to 3.36 Å, S–Sn from 2.66 to 3.38 Å and S–Sn from 2.66 to 3.39 Å (×4), among others. The sheet bends by 0.2 Å across the cell."}, {"higher_by_eV": {"HSE06": 0.03}, "net_spin_μB": 1, "structure": "One C lies 0.16 Å inwards and 0.39 Å sideways from a site of S, with 1 H at 1.10 Å and 3 Sn at 2.23 Å. One H lies 0.57 Å outwards and 0.41 Å sideways from a site of S, with 1 C at 1.10 Å. Around a taken site of S, Sn–Sn has closed from 4.16 to 3.65 Å."}]}, {"charge": -1, "method": "HSE06", "net_spin_μB": 0, "structure": "One C lies 0.22 Å inwards and 0.29 Å sideways from a site of S, with 1 H at 1.10 Å and 3 Sn at 2.19 and 2.24 (×2) Å. One H lies 0.57 Å outwards and 0.47 Å sideways from a site of S, with 1 C at 1.10 Å.", "Bader_charges_e": ["C -1.25", "H -0.04"], "one_electron_levels_in_the_gap_eV": {"HSE06": ["0.03: filled, 51% on Sn, 27% on S, 19% on C", "0.44: filled, 49% on Sn, 31% on S, 17% on C"], "r²SCAN+rVV10 with spin–orbit coupling": ["0.02 (×2): filled", "0.41 (×2): filled"]}, "charge_correction_eV": 0.54, "nearest_atoms": ["C 0.00 0.38 0.81", "H 0.00 -0.38 1.61", "Sn 0.00 -0.28 -1.28", "Sn -1.75 1.66 1.34", "Sn 1.76 1.66 1.35", "Sn -1.98 -2.65 1.43", "Sn 1.99 -2.65 1.43", "S 1.99 2.33 -1.17", "S -1.99 2.33 -1.17", "S -1.95 -2.21 -1.06", "S 1.96 -2.22 -1.07", "S 3.95 -0.03 0.97", "S -3.94 -0.04 0.97"]}], "lowest_neutral_shapes_of_the_search": [{"method": "r²SCAN+rVV10, roughly, in the small cell", "above_the_lowest_eV": 0.0, "net_spin_μB": 1, "structure": "One C lies 0.17 Å inwards and 0.35 Å sideways from a site of S, with 1 H at 1.10 Å and 3 Sn at 2.21, 2.24 and 2.26 Å. One H lies 0.57 Å outwards and 0.46 Å sideways from a site of S, with 1 C at 1.10 Å. Around a taken site of S, Sn–Sn has closed from 4.17 to 3.58 Å."}, {"method": "r²SCAN+rVV10, roughly, in the small cell", "above_the_lowest_eV": 0.39, "net_spin_μB": 1, "structure": "One C lies 0.14 Å inwards and 0.64 Å sideways from a site of S, with 1 H at 1.10 Å and 3 Sn at 2.22 and 2.25 (×2) Å. From it, that site's other neighbours are 1 Sn at 3.73 Å. One H lies 0.55 Å outwards and 0.46 Å sideways from a site of S, with 1 C at 1.10 Å. Of the host's atoms, these have drawn together: S–Sn from 3.31 to 2.77 Å."}, {"method": "r²SCAN+rVV10, roughly, in the small cell", "above_the_lowest_eV": 0.54, "net_spin_μB": 1, "structure": "One C lies 0.24 Å inwards and 0.52 Å sideways from a site of S, with 1 H at 1.10 Å and 3 Sn at 2.19, 2.22 and 2.30 Å. From it, that site's other neighbours are 1 Sn at 3.71 Å. One H lies 0.36 Å outwards and 0.48 Å sideways from a site of S, with 1 C at 1.10 Å. Around a taken site of S, Sn–Sn has closed from 4.17 to 3.56 Å. Of the host's atoms, these have drawn together: S–Sn from 3.31 to 2.74 Å and S–Sn from 3.31 to 2.75 Å. Of the host's atoms, these have drawn apart: S–Sn from 2.67 to 3.18 Å and S–Sn from 2.67 to 3.61 Å. The sheet bends by 0.2 Å across the cell."}], "run_times": ["r²SCAN+rVV10 single point in our DFT code (48 atoms): 20 s on 4 vCPUs (AMD EPYC).", "r²SCAN+rVV10 rough relaxations of the search, up to eight in turn, in our DFT code, 19 runs (49 atoms): 102 to 2,709 s each on 4 vCPUs (AMD EPYC 9755).", "relaxations with a learned potential, and not DFT (49 atoms): 3 s on one shared H100.", "r²SCAN+rVV10 single point in our DFT code, 6 runs (100 to 101 atoms): 44 to 226 s each on 16 vCPUs (AMD EPYC, AMD EPYC 9755).", "r²SCAN+rVV10 relaxation in our DFT code, 14 runs (101 atoms): 186 to 775 s each on 16 vCPUs (AMD EPYC 9755, Intel Xeon 6975P-C).", "HSE06 single point in our DFT code (100 atoms): 16 s on one H200.", "HSE06 relaxation in our DFT code, 17 runs (101 atoms): 17 to 38 s each on one H100.", "HSE06 search for a lower electronic state in our DFT code, 7 runs (101 atoms): 39 to 58 s each on one H100.", "r²SCAN+rVV10 search for a lower electronic state in our DFT code, 7 runs (101 atoms): 250 to 509 s each on 16 vCPUs (AMD EPYC 9755, Intel Xeon 6975P-C).", "screened hybrid single point in our DFT code (100 atoms): 37 s on one H200.", "screened hybrid single point with a search for a lower electronic state in our DFT code, 4 runs (101 atoms): 55 to 139 s each on one H100.", "rev-vdW-DF2 single point in our DFT code (100 atoms): 46 s on 16 vCPUs (AMD EPYC).", "rev-vdW-DF2 relaxation with a search for a lower electronic state in our DFT code, 4 runs (101 atoms): 184 to 356 s each on 16 vCPUs (AMD EPYC 9755, Intel Xeon 6975P-C, Intel Xeon Platinum 8488C).", "r²SCAN+rVV10 spin–orbit single point in our DFT code (100 atoms): 11 s on one H200.", "r²SCAN+rVV10 spin–orbit single point with a search for a lower electronic state in our DFT code, 4 runs (101 atoms): 14 to 36 s each on one H100.", "r²SCAN+rVV10 single point in our DFT code (196 atoms): 14 s on one H100.", "r²SCAN+rVV10 relaxation in our DFT code, 4 runs (197 atoms): 22 to 47 s each on one H100."]}